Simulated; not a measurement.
{"series": "A film of a polar (Pca2₁) fluorite-type crystal (001), 8 cation planes thick, at the polar bulk's lattice, between RuAl(110) electrodes", "what_changes": "the film", "about": "These values are gathered from the members' own records, and the series may have further members that aren't given here. A pair of members is compared in the methods that have both. The methods disagree on it if two put it in opposite orders, each by more than any stated margin, and it's otherwise too close to tell if one is within that margin. Signs are counted likewise. A percentage is null where the mean size is within the margin. Agreement between methods doesn't show that they're right.", "quantities": [{"quantity": "the electron barrier at the top electrode, with the polarisation pointing towards it, with HSE06's band edges, in eV", "methods_and_checks": ["Each is a shorted, periodic stack at 0 K, relaxed in r²SCAN+rVV10 in VASP from one domain, with interfaces that the learned potential PET-MAD proposed. The other methods are single points on that structure. The electrodes are strained onto the film, by amounts and in cells that can differ between members. An alloy is one ordered arrangement. A stack with an electrode of pure Fe, Co or Ni has collinear spin, and any other has no spin, even if it's magnetic. A barrier is the distance from the Fermi level to the film's band edge, extrapolated to its outermost cations along the straight line of the electrostatic potential at its middle's atoms, whose slope is the field. In a polar (001) fluorite that line is fitted with a tail from each face, which falls to 31% a plane, so its field is the one that the middle would have without the faces' distortions. The values with HSE06's edges are r²SCAN+rVV10's, moved by HSE06's shift of the edge in the film's bulk, so for one bulk their changes are r²SCAN+rVV10's own. These ideal interfaces miss our marks against measured ones, which are rough, oxidised and full of defects. Our 52 barriers with HSE06's edges are a mean of 0.6 eV (28%) off, counting three that we couldn't calculate as wholly wrong, and their changes between electrodes 0.47 eV (94%), with 71% of signs right. In GaN the Fermi level always came out too near the valence band, by up to 1.2 eV. In our own tests, HSE06 in the whole stack differed from its edges alone by a mean of 0.15 eV, and by up to 0.7 (25%). An electrode twice as thick moved two stacks' barriers by up to 0.07 eV (3%), and Quantum ESPRESSO matched VASP's PBEsol barriers to a mean of 0.01 eV (under 1%). Faces of nearly the same energy can have very different barriers, and the search can miss a lower one. Between HfO₂, Hf₀.₅Zr₀.₅O₂ and ZrO₂ on one electrode, beyond the usual shift between those films, 30% of the barriers differed by over 0.25 eV (14% of their mean), and the worst by 2.5 eV, which can reverse the change on switching. So such a difference may come from the face that was found, and not from the film or electrode."], "members": [{"member": "HfO₂", "note": "Its cell has 79 Å², with an electrode strained by up to 3%.", "HSE06's edges on r²SCAN+rVV10's line-up": 2.87}, {"member": "Hf₀.₅Zr₀.₅O₂", "note": "Its cell has 79 Å², with an electrode strained by up to 3%. The film is reconstructed at the face that the polarisation points towards, which can move a barrier by several tenths of an eV.", "HSE06's edges on r²SCAN+rVV10's line-up": 2.1}, {"member": "ZrO₂", "note": "Its cell has 80 Å², with an electrode strained by up to 4%.", "HSE06's edges on r²SCAN+rVV10's line-up": 2.32}]}, {"quantity": "the electron barrier at the top electrode, with the polarisation pointing towards it, in eV", "methods_and_checks": ["Each is a shorted, periodic stack at 0 K, relaxed in r²SCAN+rVV10 in VASP from one domain, with interfaces that the learned potential PET-MAD proposed. The other methods are single points on that structure. The electrodes are strained onto the film, by amounts and in cells that can differ between members. An alloy is one ordered arrangement. A stack with an electrode of pure Fe, Co or Ni has collinear spin, and any other has no spin, even if it's magnetic. A barrier is the distance from the Fermi level to the film's band edge, extrapolated to its outermost cations along the straight line of the electrostatic potential at its middle's atoms, whose slope is the field. In a polar (001) fluorite that line is fitted with a tail from each face, which falls to 31% a plane, so its field is the one that the middle would have without the faces' distortions. These ideal interfaces miss our marks against measured ones, which are rough, oxidised and full of defects. Our 52 barriers with HSE06's edges are a mean of 0.6 eV (28%) off, counting three that we couldn't calculate as wholly wrong, and their changes between electrodes 0.47 eV (94%), with 71% of signs right. In GaN the Fermi level always came out too near the valence band, by up to 1.2 eV. In our own tests, HSE06 in the whole stack differed from its edges alone by a mean of 0.15 eV, and by up to 0.7 (25%). An electrode twice as thick moved two stacks' barriers by up to 0.07 eV (3%), and Quantum ESPRESSO matched VASP's PBEsol barriers to a mean of 0.01 eV (under 1%). Faces of nearly the same energy can have very different barriers, and the search can miss a lower one. Between HfO₂, Hf₀.₅Zr₀.₅O₂ and ZrO₂ on one electrode, beyond the usual shift between those films, 30% of the barriers differed by over 0.25 eV (14% of their mean), and the worst by 2.5 eV, which can reverse the change on switching. So such a difference may come from the face that was found, and not from the film or electrode."], "members": [{"member": "HfO₂", "note": "Its cell has 79 Å², with an electrode strained by up to 3%.", "r²SCAN+rVV10": 2.45, "PBEsol": 2.16, "LDA": 2.07, "RPBE": 2.29, "TASK": 2.97}, {"member": "Hf₀.₅Zr₀.₅O₂", "note": "Its cell has 79 Å², with an electrode strained by up to 3%. The film is reconstructed at the face that the polarisation points towards, which can move a barrier by several tenths of an eV.", "r²SCAN+rVV10": 1.68, "PBEsol": 1.44, "LDA": 1.38, "RPBE": 1.51, "TASK": 2.03}, {"member": "ZrO₂", "note": "Its cell has 80 Å², with an electrode strained by up to 4%.", "r²SCAN+rVV10": 1.92, "PBEsol": 1.65, "LDA": 1.6, "RPBE": 1.71, "TASK": 2.26}], "agreement": {"margin": 0.05, "all methods": {"on_each_member's_sign": {"agree": 3, "disagree": 0}, "on_each_pair's_order": {"agree": 3, "disagree": 0}}, "PBEsol against r²SCAN+rVV10": {"on_each_member's_sign": {"agree": 3, "disagree": 0}, "on_each_pair's_order": {"agree": 3, "disagree": 0}, "mean_difference": -0.267, "mean_absolute_difference_as_percent_of_the_mean_size": 13.2, "mean_absolute_difference_in_changes_between_members_as_percent_of_their_mean_size": 6.5}, "LDA against r²SCAN+rVV10": {"on_each_member's_sign": {"agree": 3, "disagree": 0}, "on_each_pair's_order": {"agree": 3, "disagree": 0}, "mean_difference": -0.333, "mean_absolute_difference_as_percent_of_the_mean_size": 16.5, "mean_absolute_difference_in_changes_between_members_as_percent_of_their_mean_size": 10.4}, "RPBE against r²SCAN+rVV10": {"on_each_member's_sign": {"agree": 3, "disagree": 0}, "on_each_pair's_order": {"agree": 3, "disagree": 0}, "mean_difference": -0.18, "mean_absolute_difference_as_percent_of_the_mean_size": 8.9, "mean_absolute_difference_in_changes_between_members_as_percent_of_their_mean_size": 6.5}, "TASK against r²SCAN+rVV10": {"on_each_member's_sign": {"agree": 3, "disagree": 0}, "on_each_pair's_order": {"agree": 3, "disagree": 0}, "mean_difference": 0.403, "mean_absolute_difference_as_percent_of_the_mean_size": 20.0, "mean_absolute_difference_in_changes_between_members_as_percent_of_their_mean_size": 23.4}}}, {"quantity": "the electron barrier at the top electrode, with the polarisation pointing away from it, with HSE06's band edges, in eV", "methods_and_checks": ["Each is a shorted, periodic stack at 0 K, relaxed in r²SCAN+rVV10 in VASP from one domain, with interfaces that the learned potential PET-MAD proposed. The other methods are single points on that structure. The electrodes are strained onto the film, by amounts and in cells that can differ between members. An alloy is one ordered arrangement. A stack with an electrode of pure Fe, Co or Ni has collinear spin, and any other has no spin, even if it's magnetic. A barrier is the distance from the Fermi level to the film's band edge, extrapolated to its outermost cations along the straight line of the electrostatic potential at its middle's atoms, whose slope is the field. In a polar (001) fluorite that line is fitted with a tail from each face, which falls to 31% a plane, so its field is the one that the middle would have without the faces' distortions. The values with HSE06's edges are r²SCAN+rVV10's, moved by HSE06's shift of the edge in the film's bulk, so for one bulk their changes are r²SCAN+rVV10's own. These ideal interfaces miss our marks against measured ones, which are rough, oxidised and full of defects. Our 52 barriers with HSE06's edges are a mean of 0.6 eV (28%) off, counting three that we couldn't calculate as wholly wrong, and their changes between electrodes 0.47 eV (94%), with 71% of signs right. In GaN the Fermi level always came out too near the valence band, by up to 1.2 eV. In our own tests, HSE06 in the whole stack differed from its edges alone by a mean of 0.15 eV, and by up to 0.7 (25%). An electrode twice as thick moved two stacks' barriers by up to 0.07 eV (3%), and Quantum ESPRESSO matched VASP's PBEsol barriers to a mean of 0.01 eV (under 1%). Faces of nearly the same energy can have very different barriers, and the search can miss a lower one. Between HfO₂, Hf₀.₅Zr₀.₅O₂ and ZrO₂ on one electrode, beyond the usual shift between those films, 30% of the barriers differed by over 0.25 eV (14% of their mean), and the worst by 2.5 eV, which can reverse the change on switching. So such a difference may come from the face that was found, and not from the film or electrode."], "members": [{"member": "HfO₂", "note": "Its cell has 79 Å², with an electrode strained by up to 3%.", "HSE06's edges on r²SCAN+rVV10's line-up": 2.21}, {"member": "Hf₀.₅Zr₀.₅O₂", "note": "Its cell has 79 Å², with an electrode strained by up to 3%. The film is reconstructed at the face that the polarisation points towards, which can move a barrier by several tenths of an eV.", "HSE06's edges on r²SCAN+rVV10's line-up": 2.06}, {"member": "ZrO₂", "note": "Its cell has 80 Å², with an electrode strained by up to 4%.", "HSE06's edges on r²SCAN+rVV10's line-up": 1.93}]}, {"quantity": "the electron barrier at the top electrode, with the polarisation pointing away from it, in eV", "methods_and_checks": ["Each is a shorted, periodic stack at 0 K, relaxed in r²SCAN+rVV10 in VASP from one domain, with interfaces that the learned potential PET-MAD proposed. The other methods are single points on that structure. The electrodes are strained onto the film, by amounts and in cells that can differ between members. An alloy is one ordered arrangement. A stack with an electrode of pure Fe, Co or Ni has collinear spin, and any other has no spin, even if it's magnetic. A barrier is the distance from the Fermi level to the film's band edge, extrapolated to its outermost cations along the straight line of the electrostatic potential at its middle's atoms, whose slope is the field. In a polar (001) fluorite that line is fitted with a tail from each face, which falls to 31% a plane, so its field is the one that the middle would have without the faces' distortions. These ideal interfaces miss our marks against measured ones, which are rough, oxidised and full of defects. Our 52 barriers with HSE06's edges are a mean of 0.6 eV (28%) off, counting three that we couldn't calculate as wholly wrong, and their changes between electrodes 0.47 eV (94%), with 71% of signs right. In GaN the Fermi level always came out too near the valence band, by up to 1.2 eV. In our own tests, HSE06 in the whole stack differed from its edges alone by a mean of 0.15 eV, and by up to 0.7 (25%). An electrode twice as thick moved two stacks' barriers by up to 0.07 eV (3%), and Quantum ESPRESSO matched VASP's PBEsol barriers to a mean of 0.01 eV (under 1%). Faces of nearly the same energy can have very different barriers, and the search can miss a lower one. Between HfO₂, Hf₀.₅Zr₀.₅O₂ and ZrO₂ on one electrode, beyond the usual shift between those films, 30% of the barriers differed by over 0.25 eV (14% of their mean), and the worst by 2.5 eV, which can reverse the change on switching. So such a difference may come from the face that was found, and not from the film or electrode."], "members": [{"member": "HfO₂", "note": "Its cell has 79 Å², with an electrode strained by up to 3%.", "r²SCAN+rVV10": 1.79, "PBEsol": 1.53, "LDA": 1.44, "RPBE": 1.65, "TASK": 2.26}, {"member": "Hf₀.₅Zr₀.₅O₂", "note": "Its cell has 79 Å², with an electrode strained by up to 3%. The film is reconstructed at the face that the polarisation points towards, which can move a barrier by several tenths of an eV.", "r²SCAN+rVV10": 1.64, "PBEsol": 1.39, "LDA": 1.33, "RPBE": 1.45, "TASK": 1.99}, {"member": "ZrO₂", "note": "Its cell has 80 Å², with an electrode strained by up to 4%.", "r²SCAN+rVV10": 1.52, "PBEsol": 1.26, "LDA": 1.21, "RPBE": 1.31, "TASK": 1.84}], "agreement": {"margin": 0.05, "all methods": {"on_each_member's_sign": {"agree": 3, "disagree": 0}, "on_each_pair's_order": {"agree": 3, "disagree": 0}}, "PBEsol against r²SCAN+rVV10": {"on_each_member's_sign": {"agree": 3, "disagree": 0}, "on_each_pair's_order": {"agree": 3, "disagree": 0}, "mean_difference": -0.257, "mean_absolute_difference_as_percent_of_the_mean_size": 15.6, "mean_absolute_difference_in_changes_between_members_as_percent_of_their_mean_size": 3.7}, "LDA against r²SCAN+rVV10": {"on_each_member's_sign": {"agree": 3, "disagree": 0}, "on_each_pair's_order": {"agree": 3, "disagree": 0}, "mean_difference": -0.323, "mean_absolute_difference_as_percent_of_the_mean_size": 19.6, "mean_absolute_difference_in_changes_between_members_as_percent_of_their_mean_size": 14.8}, "RPBE against r²SCAN+rVV10": {"on_each_member's_sign": {"agree": 3, "disagree": 0}, "on_each_pair's_order": {"agree": 3, "disagree": 0}, "mean_difference": -0.18, "mean_absolute_difference_as_percent_of_the_mean_size": 10.9, "mean_absolute_difference_in_changes_between_members_as_percent_of_their_mean_size": 25.9}, "TASK against r²SCAN+rVV10": {"on_each_member's_sign": {"agree": 3, "disagree": 0}, "on_each_pair's_order": {"agree": 3, "disagree": 0}, "mean_difference": 0.38, "mean_absolute_difference_as_percent_of_the_mean_size": 23.0, "mean_absolute_difference_in_changes_between_members_as_percent_of_their_mean_size": 55.6}}}, {"quantity": "the upward polarisation in the film's middle, as a share of the bulk's at the same strain, after relaxing from the upward state", "methods_and_checks": ["Each is a shorted, periodic stack at 0 K, relaxed in r²SCAN+rVV10 in VASP from one domain, with interfaces that the learned potential PET-MAD proposed. The other methods are single points on that structure. The electrodes are strained onto the film, by amounts and in cells that can differ between members. An alloy is one ordered arrangement. A stack with an electrode of pure Fe, Co or Ni has collinear spin, and any other has no spin, even if it's magnetic. The barriers' changes on switching also miss our mark. Eight are a mean of 0.7 eV (130%) from measured ones, which is worse than guessing no change. SrRuO₃'s screening length on BaTiO₃ is 2.1 and 3.4 times two measured ones. An electrode twice as thick moved two stacks' changes by 0.05 eV (14 and 10%). Faces of nearly the same energy can have very different barriers, and the search can miss a lower one. Between HfO₂, Hf₀.₅Zr₀.₅O₂ and ZrO₂ on one electrode, beyond the usual shift between those films, 30% of the barriers differed by over 0.25 eV (14% of their mean), and the worst by 2.5 eV, which can reverse the change on switching. So such a difference may come from the face that was found, and not from the film or electrode."], "members": [{"member": "HfO₂", "note": "Its cell has 79 Å², with an electrode strained by up to 3%.", "r²SCAN+rVV10": 1.09}, {"member": "Hf₀.₅Zr₀.₅O₂", "note": "Its cell has 79 Å², with an electrode strained by up to 3%. The film is reconstructed at the face that the polarisation points towards, which can move a barrier by several tenths of an eV.", "r²SCAN+rVV10": 1.0}, {"member": "ZrO₂", "note": "Its cell has 80 Å², with an electrode strained by up to 4%.", "r²SCAN+rVV10": 1.07}]}, {"quantity": "the top electrode's electron barrier with the polarisation pointing away from it, less that with it pointing towards it, in eV", "methods_and_checks": ["Each is a shorted, periodic stack at 0 K, relaxed in r²SCAN+rVV10 in VASP from one domain, with interfaces that the learned potential PET-MAD proposed. The other methods are single points on that structure. The electrodes are strained onto the film, by amounts and in cells that can differ between members. An alloy is one ordered arrangement. A stack with an electrode of pure Fe, Co or Ni has collinear spin, and any other has no spin, even if it's magnetic. A barrier is the distance from the Fermi level to the film's band edge, extrapolated to its outermost cations along the straight line of the electrostatic potential at its middle's atoms, whose slope is the field. In a polar (001) fluorite that line is fitted with a tail from each face, which falls to 31% a plane, so its field is the one that the middle would have without the faces' distortions. A cubic electrode on a perovskite starts from one registry in both polarities, and otherwise each polarity has its own lowest interfaces. A change in their bonding can outweigh the imperfect screening, and reverse the sign. The barriers' changes on switching also miss our mark. Eight are a mean of 0.7 eV (130%) from measured ones, which is worse than guessing no change. SrRuO₃'s screening length on BaTiO₃ is 2.1 and 3.4 times two measured ones. An electrode twice as thick moved two stacks' changes by 0.05 eV (14 and 10%). Faces of nearly the same energy can have very different barriers, and the search can miss a lower one. Between HfO₂, Hf₀.₅Zr₀.₅O₂ and ZrO₂ on one electrode, beyond the usual shift between those films, 30% of the barriers differed by over 0.25 eV (14% of their mean), and the worst by 2.5 eV, which can reverse the change on switching. So such a difference may come from the face that was found, and not from the film or electrode."], "members": [{"member": "HfO₂", "note": "Its cell has 79 Å², with an electrode strained by up to 3%.", "r²SCAN+rVV10": -0.66, "PBEsol": -0.63, "LDA": -0.63, "RPBE": -0.64, "TASK": -0.7}, {"member": "Hf₀.₅Zr₀.₅O₂", "note": "Its cell has 79 Å², with an electrode strained by up to 3%. The film is reconstructed at the face that the polarisation points towards, which can move a barrier by several tenths of an eV.", "r²SCAN+rVV10": -0.04, "PBEsol": -0.05, "LDA": -0.05, "RPBE": -0.06, "TASK": -0.04}, {"member": "ZrO₂", "note": "Its cell has 80 Å², with an electrode strained by up to 4%.", "r²SCAN+rVV10": -0.4, "PBEsol": -0.39, "LDA": -0.39, "RPBE": -0.4, "TASK": -0.42}], "agreement": {"margin": 0.05, "all methods": {"on_each_member's_sign": {"agree": 2, "disagree": 0, "too_close_to_tell": 1}, "on_each_pair's_order": {"agree": 3, "disagree": 0}}, "PBEsol against r²SCAN+rVV10": {"on_each_member's_sign": {"agree": 2, "disagree": 0, "too_close_to_tell": 1}, "on_each_pair's_order": {"agree": 3, "disagree": 0}, "mean_difference": 0.01, "mean_absolute_difference_as_percent_of_the_mean_size": 4.5, "mean_absolute_difference_in_changes_between_members_as_percent_of_their_mean_size": 6.5}, "LDA against r²SCAN+rVV10": {"on_each_member's_sign": {"agree": 2, "disagree": 0, "too_close_to_tell": 1}, "on_each_pair's_order": {"agree": 3, "disagree": 0}, "mean_difference": 0.01, "mean_absolute_difference_as_percent_of_the_mean_size": 4.5, "mean_absolute_difference_in_changes_between_members_as_percent_of_their_mean_size": 6.5}, "RPBE against r²SCAN+rVV10": {"on_each_member's_sign": {"agree": 2, "disagree": 0, "too_close_to_tell": 1}, "on_each_pair's_order": {"agree": 3, "disagree": 0}, "mean_difference": 0.0, "mean_absolute_difference_as_percent_of_the_mean_size": 3.6, "mean_absolute_difference_in_changes_between_members_as_percent_of_their_mean_size": 6.5}, "TASK against r²SCAN+rVV10": {"on_each_member's_sign": {"agree": 2, "disagree": 0, "too_close_to_tell": 1}, "on_each_pair's_order": {"agree": 3, "disagree": 0}, "mean_difference": -0.02, "mean_absolute_difference_as_percent_of_the_mean_size": 5.5, "mean_absolute_difference_in_changes_between_members_as_percent_of_their_mean_size": 6.5}}}, {"quantity": "the top electrode's effective screening length, in Å", "methods_and_checks": ["Each is a shorted, periodic stack at 0 K, relaxed in r²SCAN+rVV10 in VASP from one domain, with interfaces that the learned potential PET-MAD proposed. The other methods are single points on that structure. The electrodes are strained onto the film, by amounts and in cells that can differ between members. An alloy is one ordered arrangement. A stack with an electrode of pure Fe, Co or Ni has collinear spin, and any other has no spin, even if it's magnetic. A barrier is the distance from the Fermi level to the film's band edge, extrapolated to its outermost cations along the straight line of the electrostatic potential at its middle's atoms, whose slope is the field. In a polar (001) fluorite that line is fitted with a tail from each face, which falls to 31% a plane, so its field is the one that the middle would have without the faces' distortions. The effective screening length is ε₀ times the barrier's change on switching, over the displacement field's. A cubic electrode on a perovskite starts from one registry in both polarities, and otherwise each polarity has its own lowest interfaces. A change in their bonding can outweigh the imperfect screening, and reverse the sign. The barriers' changes on switching also miss our mark. Eight are a mean of 0.7 eV (130%) from measured ones, which is worse than guessing no change. SrRuO₃'s screening length on BaTiO₃ is 2.1 and 3.4 times two measured ones. An electrode twice as thick moved two stacks' changes by 0.05 eV (14 and 10%). Faces of nearly the same energy can have very different barriers, and the search can miss a lower one. Between HfO₂, Hf₀.₅Zr₀.₅O₂ and ZrO₂ on one electrode, beyond the usual shift between those films, 30% of the barriers differed by over 0.25 eV (14% of their mean), and the worst by 2.5 eV, which can reverse the change on switching. So such a difference may come from the face that was found, and not from the film or electrode."], "members": [{"member": "HfO₂", "note": "Its cell has 79 Å², with an electrode strained by up to 3%.", "r²SCAN+rVV10": -0.047}, {"member": "Hf₀.₅Zr₀.₅O₂", "note": "Its cell has 79 Å², with an electrode strained by up to 3%. The film is reconstructed at the face that the polarisation points towards, which can move a barrier by several tenths of an eV.", "r²SCAN+rVV10": -0.003}, {"member": "ZrO₂", "note": "Its cell has 80 Å², with an electrode strained by up to 4%.", "r²SCAN+rVV10": -0.03}]}, {"quantity": "the field along the polarisation, in MV/cm", "methods_and_checks": ["Each is a shorted, periodic stack at 0 K, relaxed in r²SCAN+rVV10 in VASP from one domain, with interfaces that the learned potential PET-MAD proposed. The other methods are single points on that structure. The electrodes are strained onto the film, by amounts and in cells that can differ between members. An alloy is one ordered arrangement. A stack with an electrode of pure Fe, Co or Ni has collinear spin, and any other has no spin, even if it's magnetic. A barrier is the distance from the Fermi level to the film's band edge, extrapolated to its outermost cations along the straight line of the electrostatic potential at its middle's atoms, whose slope is the field. In a polar (001) fluorite that line is fitted with a tail from each face, which falls to 31% a plane, so its field is the one that the middle would have without the faces' distortions. A cubic electrode on a perovskite starts from one registry in both polarities, and otherwise each polarity has its own lowest interfaces. A change in their bonding can outweigh the imperfect screening, and reverse the sign. The barriers' changes on switching also miss our mark. Eight are a mean of 0.7 eV (130%) from measured ones, which is worse than guessing no change. SrRuO₃'s screening length on BaTiO₃ is 2.1 and 3.4 times two measured ones. An electrode twice as thick moved two stacks' changes by 0.05 eV (14 and 10%). Faces of nearly the same energy can have very different barriers, and the search can miss a lower one. Between HfO₂, Hf₀.₅Zr₀.₅O₂ and ZrO₂ on one electrode, beyond the usual shift between those films, 30% of the barriers differed by over 0.25 eV (14% of their mean), and the worst by 2.5 eV, which can reverse the change on switching. So such a difference may come from the face that was found, and not from the film or electrode."], "members": [{"member": "HfO₂", "note": "Its cell has 79 Å², with an electrode strained by up to 3%.", "r²SCAN+rVV10": 3.77, "PBEsol": 3.6, "LDA": 3.59, "RPBE": 3.67, "TASK": 4.01}, {"member": "Hf₀.₅Zr₀.₅O₂", "note": "Its cell has 79 Å², with an electrode strained by up to 3%. The film is reconstructed at the face that the polarisation points towards, which can move a barrier by several tenths of an eV.", "r²SCAN+rVV10": 0.22, "PBEsol": 0.31, "LDA": 0.31, "RPBE": 0.36, "TASK": 0.25}, {"member": "ZrO₂", "note": "Its cell has 80 Å², with an electrode strained by up to 4%.", "r²SCAN+rVV10": 2.24, "PBEsol": 2.2, "LDA": 2.19, "RPBE": 2.25, "TASK": 2.39}], "agreement": {"margin": 0.3, "all methods": {"on_each_member's_sign": {"agree": 2, "disagree": 0, "too_close_to_tell": 1}, "on_each_pair's_order": {"agree": 3, "disagree": 0}}, "PBEsol against r²SCAN+rVV10": {"on_each_member's_sign": {"agree": 2, "disagree": 0, "too_close_to_tell": 1}, "on_each_pair's_order": {"agree": 3, "disagree": 0}, "mean_difference": -0.04, "mean_absolute_difference_as_percent_of_the_mean_size": 4.8, "mean_absolute_difference_in_changes_between_members_as_percent_of_their_mean_size": 7.3}, "LDA against r²SCAN+rVV10": {"on_each_member's_sign": {"agree": 2, "disagree": 0, "too_close_to_tell": 1}, "on_each_pair's_order": {"agree": 3, "disagree": 0}, "mean_difference": -0.0467, "mean_absolute_difference_as_percent_of_the_mean_size": 5.1, "mean_absolute_difference_in_changes_between_members_as_percent_of_their_mean_size": 7.6}, "RPBE against r²SCAN+rVV10": {"on_each_member's_sign": {"agree": 2, "disagree": 0, "too_close_to_tell": 1}, "on_each_pair's_order": {"agree": 3, "disagree": 0}, "mean_difference": 0.0167, "mean_absolute_difference_as_percent_of_the_mean_size": 4.0, "mean_absolute_difference_in_changes_between_members_as_percent_of_their_mean_size": 6.8}, "TASK against r²SCAN+rVV10": {"on_each_member's_sign": {"agree": 2, "disagree": 0, "too_close_to_tell": 1}, "on_each_pair's_order": {"agree": 3, "disagree": 0}, "mean_difference": 0.14, "mean_absolute_difference_as_percent_of_the_mean_size": 6.7, "mean_absolute_difference_in_changes_between_members_as_percent_of_their_mean_size": 5.9}}}]}